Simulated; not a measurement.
{"formula": "Mg2TeSe", "space_group": "P3m1", "property": "point defect", "of": {"defect": "Br on Se's site"}, "method": {"name": "r²SCAN+rVV10 supercell at one k-point, searched from several starting structures in PBEsol, corrected for its size, and set against HSE06's band edges", "program": "VASP 6.6.1, with our DFT code for the band edges and the permittivity, and pydefect 0.10.1 for the correction"}, "notes": ["Charges from +1 to −1 were calculated, in a supercell of 48 atoms whose images lie 11.3 Å apart. There, at one mean-value k-point, away from Γ, VASP relaxed twelve defect structures with PBEsol, and then, with r²SCAN+rVV10, the best at each charge that the defect held. A relaxation stops, often at its first step in the second functional, once it is predicted to gain under 4 meV more in the first or 8 meV in the second, and that gain is counted. One that runs out of steps may have up to 50 meV left. The size correction (after Kumagai and Oba) uses a static permittivity of 7.0 to 7.5 by axis.", "The remaining notes are on the crystal's structure and ground state.", "The gap in r²SCAN+rVV10 is typically 20 to 30% too narrow, by our tests.", "With spin–orbit coupling a gap in r²SCAN+rVV10 is usually too narrow, so it needn't be nearer the real one than the gap without."], "caution": "Some of these results are doubtful; see the notes after them.", "values": {"host_band_gap_eV": 2.67, "stable_charges": [1, 0], "further_charges_may_be_stable": true, "transition_levels": [{"charges": "+1/0", "above_valence_band_eV": null, "below_conduction_band_eV": null}], "formation_energy_with_fermi_level_at_valence_band_top_eV": {"+1": -1.32, "0": null, "-1": 4.36}, "formation_energy_with_fermi_level_in_mid_gap_eV": 0.01, "growth_for_these_energies": {"favours_the_defect": "most", "chemical_potentials_from_elements_at_0_K_eV": {"Br": -2.56, "Se": -2.95}, "in_equilibrium_with": ["the phases into which the crystal would decompose, in its place", "elemental Mg", "solid MgSe from the Materials Project", "solid MgBr₂ from the Materials Project"]}}, "structure": {"cell": {"a": 4.38, "c": 7.116}, "sites": [["Mg", "1a", 0, 0, 0], ["Mg", "1b", "1/3", "2/3", 0.4598], ["Te", "1a", 0, 0, 0.6073], ["Se", "1b", "1/3", "2/3", 0.0989]], "relaxed_in": "r²SCAN+rVV10", "starting_structure": "a calculated one from the Alexandria database"}, "ground_state": {"method": "r²SCAN+rVV10", "program": "our DFT code", "energy_above_hull_meV_per_atom": 35, "magnetic_order": "none"}, "notes_on_the_results": {"notes": ["Aligned by the mean electrostatic potential, HSE06's valence-band top lies 0.28 eV below r²SCAN+rVV10's, and its conduction-band bottom 0.02 eV above r²SCAN+rVV10's, whose gap is 2.36 eV with the supercell's settings. These values leave out spin–orbit coupling, which narrows the ground state's gap by 0.26 eV. Unless it is said below, a deep level stays put while those edges move, so its depth changes by that edge's shift.", "The level (+1/0) isn't settled: at a charge of 0, the search for a trapped electron found only one that has at most a quarter of its orbital on any one atom, and whose depth this method can't give. It isn't known whether the defect can turn negative.", "At a charge of +1, it has 4 Mg at 2.75 to 2.91 Å, where Se had 4 Mg at 2.57 to 2.63 Å.", "At a charge of −1 it or the atoms near it can rearrange, but the best such structure that was found misses being stable by 0.41 eV where it comes nearest: it has 3 Mg at 2.57 to 2.90 Å, where Se had 4 Mg at 2.57 to 2.63 Å (of which 1 Mg is now 3.69 Å away), and lies 1.2 Å off the site, and one Mg atom has moved 0.8 Å towards the defect's site.", "These energies put the crystal 35 meV per atom above its competing phases of other formulas, so it is taken as level with them, which narrows the chemical potentials' range or fixes them.", "These further numbers aren't settled. At a charge of 0 the search for a trapped electron found one that is bound by 0.11 eV, but only 21% of it lies on its leading atom. The distortion that traps the electron costs 1.31 eV, so that its light would peak at 1.25 eV.", "These numbers aren't settled, and are only for information. With the Fermi level at the valence-band top, the formation energy came out at 1.28 eV or less at a charge of 0. A bound isn't a run's energy, but that of the next charge with a weakly bound carrier added.", "Br₂ is taken as no richer than at 1000 K and 1 bar, and all else is at 0 K. With the Fermi level less than 1.32 eV above the valence-band top its energy is below zero, so it would form until it had pushed the Fermi level back.", "Only the nearest neighbours are listed, so longer bonds may be left out. HSE06 often makes so wide a gap too narrow, by a few tenths of an eV or, in the widest, by over 2 eV, so levels may lie further from one edge or both than is given, and one just inside the true gap may be missed. The edges' error also passes into the formation energies of charged states, and of those with a shallow or localised carrier.", "The remaining notes are on the crystal's structure and ground state.", "Another structure of this formula, one from Alexandria in space group I-42d, lies 12 meV per atom below the crystal."], "on_the_method": {"known_error": "Twenty donors' levels were 0.15 eV from measured ones on average, but the seven deeper than 0.1 eV were 0.4 off and the worst 1.4; formation energies were 0.5 eV off for Schottky and Frenkel pairs, nearly all in halides, and a like calculation of neutral oxygen vacancies was 0.8 eV off."}}, "run_times": {"this_property": ["Our DFT code, r²SCAN single point, 2 runs (4 atoms): 6 s (108 k-points) and 11 s (450 k-points) on 4 vCPUs (AMD EPYC).", "Our DFT code, r²SCAN single point with band energies, 2 runs (4 atoms, 108 k-points): 6 s (bands at 7 k-points) and 11 s (bands at 68 k-points) on 4 vCPUs (AMD EPYC).", "Our DFT code, HSE06 single point (4 atoms, 108 k-points): 12 s on 16 vCPUs (AMD EPYC).", "Our DFT code, r²SCAN single point with band energies (4 atoms, 196 k-points, bands at 4 k-points): 8 s on 4 vCPUs (Intel Xeon).", "Our DFT code, r²SCAN DFPT Γ-point phonons, permittivity and Born charges with their ground state (4 atoms, 144 k-points, further k-points of its own for the field's response): 42 s on 4 vCPUs (AMD EPYC).", "pydefect, finite-size charge corrections, 14 runs: 2 to 3 s each on 4 vCPUs, summing to 33 s.", "Its runs, timed or not, include those on the perfect crystal, and any on an element, but not those behind its hull of competing phases."]}}